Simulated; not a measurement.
{"formula": "LaYCo", "space_group": "P2_1/m", "property": "plasma frequency and Fermi velocity", "method": {"name": "r²SCAN", "program": "The DFT code and BoltzTraP2 26.3.1", "known_error": "In our tests on 28 metals, its plasma frequencies missed the measured ones by 13% in the median and were mostly too high, most of all in the magnets Fe and FeSn, at 1.7 and 2.6 times the measured."}, "notes": ["BoltzTraP2 interpolated the bands from 2680 irreducible k-points. The sums over the Fermi surface are at 300 K, without spin–orbit coupling. The plasma frequency is Drude's, unscreened. All electrons are taken to have one mean free path λ, which isn't calculated. Correlations that make electrons heavier are left out.", "The remaining notes are on the crystal's structure and ground state.", "r²SCAN puts the magnetic metals Cr, Fe and Co too low in energy beside many of their compounds, so one that has been made can seem unstable, most of all where that element is among its competing phases."], "structure": {"cell": {"a": 5.935, "b": 4.065, "c": 7.032, "beta": 110.22}, "sites": [["La", "2e", 0.0142, 0.25, 0.2917], ["Y", "2e", 0.5581, 0.25, 0.816], ["Co", "2e", 0.1408, 0.25, 0.9489]], "relaxed_in": "r²SCAN", "starting_structure": "a calculated one from the Alexandria database"}, "values": {"plasma_frequency_eV": 2.76, "rms_fermi_velocity_1e5_m_per_s": 2.66, "resistivity_times_mean_free_path_1e-16_ohm_m2": 18.9, "lowest_plasma_frequency_eV": 2.07, "highest_plasma_frequency_eV": 3.56, "resistivity_times_mean_free_path_along_best_axis_1e-16_ohm_m2": 12.5, "resistivity_times_mean_free_path_along_worst_axis_1e-16_ohm_m2": 29.0}, "ground_state": {"method": "r²SCAN", "program": "dft", "energy_above_hull_meV_per_atom": 90, "magnetic_order": "none"}, "notes_on_the_results": {"notes": ["The plasma frequency is 3.56 eV along b, 2.44 at 4° from [101] and 2.07 at 15° from [10−1], with a root mean square of 2.76. On their own k-mesh, these sums have 1.09 states per eV and atom at the Fermi level.", "The resistivity times λ is 12.5 × 10⁻¹⁶ Ω m² along b, 22.4 at 17° from the normal to the ab plane and 29.0 at 17° from a, with a harmonic mean of 18.9.", "The remaining notes are on the crystal's structure and ground state.", "Another structure of this formula, one from Alexandria in space group Immm, lies 18 meV per atom below the crystal."]}, "run_times": {"this_property": ["r²SCAN single point with band energies, 8 runs (6 atoms, 294 k-points): from 6 s (bands at 144 k-points) to 29 s (bands at 1,340 k-points) on 16 vCPUs, summing to 2.2 min.", "BoltzTraP2, band interpolation and Boltzmann transport, 4 runs (6 atoms, 5 bands): from 3 s (144 irreducible k-points) to 39 s (2,680 irreducible k-points) on 4 vCPUs (AMD EPYC), summing to 52 s.", "Together these used 39 vCPU-minutes."]}}